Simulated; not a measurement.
{"formula": "CH3O3PPb", "space_group": "R-3", "property": "band gap under pressure", "method": {"name": "r²SCAN+rVV10, from cells of slightly less and more volume with the shape and atoms relaxed, at 0 K", "program": "dft", "known_error": "In our tests of r²SCAN on nine mostly stiff crystals without moments, the gap's dE/d ln V was on average 1.0 eV from the measured one and its dE/dP 7 meV per GPa, though a soft crystal's error per GPa can be many times that."}, "notes": ["The slopes leave out spin–orbit coupling, which can change them.", "The remaining notes are on the crystal's structure and ground state.", "The gap in r²SCAN+rVV10 is typically 20 to 30% too narrow, by our tests.", "With spin–orbit coupling a gap in r²SCAN+rVV10 is usually too narrow, so it needn't be nearer the real one than the gap without."], "caution": "Some of these results are doubtful; see the notes after them.", "structure": {"cell": {"a": 19.504, "c": 6.89}, "sites": [["Pb", "18f", 0.0479, 0.4455, 0.3621], ["H", "18f", 0.0193, 0.1507, 0.3415], ["H", "18f", 0.0795, 0.1616, 0.136], ["H", "18f", 0.0919, 0.8759, 0.3504], ["C", "18f", 0.0715, 0.1923, 0.2585], ["P", "18f", 0.0601, 0.4536, 0.8379], ["O", "18f", 0.0169, 0.7641, 0.9489], ["O", "18f", 0.0137, 0.4056, 0.0149], ["O", "18f", 0.0101, 0.4723, 0.6994]], "relaxed_in": "r²SCAN+rVV10", "starting_structure": "a calculated one from the Materials Project"}, "values": {"gap_slope_with_pressure_meV_per_GPa": -35.1, "gap_slope_with_log_volume_eV": 0.42, "least_direct_gap_slope_with_log_volume_eV": 0.29, "hydrostatic_bulk_modulus_GPa": 12.0}, "ground_state": {"method": "r²SCAN+rVV10", "program": "dft", "energy_above_hull_meV_per_atom": 22, "band_gap_eV": 4.6, "band_gap_with_spin_orbit_eV": 4.46, "magnetic_order": "none"}, "notes_on_the_results": {"notes": ["With 2% less and more volume (steps of 0.02 in ln V), and the shape and atoms relaxed, the pressure changes by +0.25 and −0.23 GPa, which is a bulk modulus of 12.0 GPa. Each 1% of volume changes a by 0.46% and c by 0.07%.", "The r²SCAN+rVV10 gap changes by −8 meV when squeezed and by +9 meV when stretched, so dE/d ln V is 0.42 eV and dE/dP is −35.1 meV per GPa.", "The least direct gap changes by −5 meV when squeezed and by +7 meV when stretched, so its dE/d ln V is 0.29 eV and its dE/dP is −24.2 meV per GPa.", "A slope of under 1 eV in the volume is within the method's error, so even its sign is unsure.", "The remaining notes are on the crystal's structure and ground state.", "The ground state's band edges weren't searched for again with spin–orbit coupling, so its gap with that may be too wide."]}, "run_times": {"this_property": ["r²SCAN+rVV10 relaxation in a fixed cell, 5 runs (54 atoms, 54 k-points): from 20 s (2 steps) to 51 s (7 steps) on 16 vCPUs (AMD EPYC), summing to 3.2 min.", "r²SCAN+rVV10 single point with band energies, 3 runs (54 atoms, 16 k-points, bands at 13 k-points): 14 to 17 s each on 16 vCPUs (AMD EPYC), summing to 47 s.", "Together these used 64 vCPU-minutes."]}}